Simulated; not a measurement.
{"series": "GaN with 3n Ge on cation sites and n cation vacancies, in a cell of 48 formula units, stress-free", "what_changes": "the number n", "about": "These values are gathered from the members' own records, and the series may have further members that aren't given here. A pair of members is compared in the methods that have both. The methods disagree on it if two put it in opposite orders, each by more than any stated margin, and it's otherwise too close to tell if one is within that margin. Signs are counted likewise. A percentage is null where the mean size is within the margin. Agreement between methods doesn't show that they're right.", "quantities": [{"quantity": "the rock salt phase's energy over the wurtzite phase's, in meV per formula unit", "methods_and_checks": ["DFT, from structures that the learned potential PET-MAD proposed. Each semilocal functional has its own relaxations, and any other method is a single point on those of r²SCAN+rVV10. Rock salt's cations are always quasi-random. The nearest checks against measurements follow, for r²SCAN+rVV10. The dopant's share past which rock salt is lower than wurtzite, against where it first appears in films: 33% off on 4 values (mark 25%). This missed our marks. It's 49% against 35 to 40% in AlScN, 37% against 58% in ZnMgO, and 19% against 30% in AlCrN."], "members": [{"member": "n = 0 (Ga48N48)", "r²SCAN+rVV10": 891.3, "r²SCAN": 947.1, "PBEsol": 860.5, "LDA": 880.6, "HSE06": 955.1, "RPA@r²SCAN": 882.7}, {"member": "n = 1 (Ga44Ge3N48)", "r²SCAN+rVV10": 824.4, "r²SCAN": 878.9, "PBEsol": 788.4, "LDA": 805.1, "HSE06": 887.6}, {"member": "n = 2 (Ga40Ge6N48)", "r²SCAN+rVV10": 772.2, "r²SCAN": 824.4, "PBEsol": 728.3, "LDA": 742.4, "HSE06": 834.2}, {"member": "n = 3 (Ga36Ge9N48)", "r²SCAN+rVV10": 679.2, "r²SCAN": 731.3, "PBEsol": 636.5, "LDA": 645.4, "HSE06": 742.2}], "agreement": {"margin": 2.0, "all methods": {"on_each_member's_sign": {"agree": 4, "disagree": 0}, "on_each_pair's_order": {"agree": 6, "disagree": 0}}, "r²SCAN against r²SCAN+rVV10": {"on_each_member's_sign": {"agree": 4, "disagree": 0}, "on_each_pair's_order": {"agree": 6, "disagree": 0}, "mean_difference": 53.6, "mean_absolute_difference_as_percent_of_the_mean_size": 6.8, "mean_absolute_difference_in_changes_between_members_as_percent_of_their_mean_size": 1.9}, "PBEsol against r²SCAN+rVV10": {"on_each_member's_sign": {"agree": 4, "disagree": 0}, "on_each_pair's_order": {"agree": 6, "disagree": 0}, "mean_difference": -38.4, "mean_absolute_difference_as_percent_of_the_mean_size": 4.8, "mean_absolute_difference_in_changes_between_members_as_percent_of_their_mean_size": 6.7}, "LDA against r²SCAN+rVV10": {"on_each_member's_sign": {"agree": 4, "disagree": 0}, "on_each_pair's_order": {"agree": 6, "disagree": 0}, "mean_difference": -23.4, "mean_absolute_difference_as_percent_of_the_mean_size": 3.0, "mean_absolute_difference_in_changes_between_members_as_percent_of_their_mean_size": 11.6}, "HSE06 against r²SCAN+rVV10": {"on_each_member's_sign": {"agree": 4, "disagree": 0}, "on_each_pair's_order": {"agree": 6, "disagree": 0}, "mean_difference": 63.0, "mean_absolute_difference_as_percent_of_the_mean_size": 8.0, "mean_absolute_difference_in_changes_between_members_as_percent_of_their_mean_size": 0.8}}}, {"quantity": "the wurtzite phase's gap, in eV", "methods_and_checks": ["DFT, from structures that the learned potential PET-MAD proposed. Each semilocal functional has its own relaxations, and any other method is a single point on those of r²SCAN+rVV10. The gap counts a defect's level. The nearest checks against measurements follow. The HSE06 gap, against AlScN, AlBN, AlYN and ZnMgO films: 12% off on 13 values (mark 10%); the changes are 39% off; 7 of 8 go the right way. This missed our marks."], "members": [{"member": "n = 0 (Ga48N48)", "r²SCAN+rVV10": 2.37, "r²SCAN": 2.36, "PBEsol": 1.89, "LDA": 2.13, "HSE06": 3.26, "G₀W₀@r²SCAN": 3.6}, {"member": "n = 1 (Ga44Ge3N48)", "r²SCAN+rVV10": 1.19, "r²SCAN": 1.18, "PBEsol": 0.73, "LDA": 0.94, "HSE06": 2.1}, {"member": "n = 2 (Ga40Ge6N48)", "r²SCAN+rVV10": 1.24, "r²SCAN": 1.23, "PBEsol": 0.79, "LDA": 0.99, "HSE06": 2.17}, {"member": "n = 3 (Ga36Ge9N48)", "r²SCAN+rVV10": 1.57, "r²SCAN": 1.55, "PBEsol": 1.1, "LDA": 1.3, "HSE06": 2.51}], "agreement": {"margin": 0.03, "all methods": {"on_each_member's_sign": {"agree": 4, "disagree": 0}, "on_each_pair's_order": {"agree": 6, "disagree": 0}}, "r²SCAN against r²SCAN+rVV10": {"on_each_member's_sign": {"agree": 4, "disagree": 0}, "on_each_pair's_order": {"agree": 6, "disagree": 0}, "mean_difference": -0.0125, "mean_absolute_difference_as_percent_of_the_mean_size": 0.8, "mean_absolute_difference_in_changes_between_members_as_percent_of_their_mean_size": 0.8}, "PBEsol against r²SCAN+rVV10": {"on_each_member's_sign": {"agree": 4, "disagree": 0}, "on_each_pair's_order": {"agree": 6, "disagree": 0}, "mean_difference": -0.465, "mean_absolute_difference_as_percent_of_the_mean_size": 29.2, "mean_absolute_difference_in_changes_between_members_as_percent_of_their_mean_size": 2.6}, "LDA against r²SCAN+rVV10": {"on_each_member's_sign": {"agree": 4, "disagree": 0}, "on_each_pair's_order": {"agree": 6, "disagree": 0}, "mean_difference": -0.253, "mean_absolute_difference_as_percent_of_the_mean_size": 15.9, "mean_absolute_difference_in_changes_between_members_as_percent_of_their_mean_size": 2.3}, "HSE06 against r²SCAN+rVV10": {"on_each_member's_sign": {"agree": 4, "disagree": 0}, "on_each_pair's_order": {"agree": 6, "disagree": 0}, "mean_difference": 0.917, "mean_absolute_difference_as_percent_of_the_mean_size": 57.6, "mean_absolute_difference_in_changes_between_members_as_percent_of_their_mean_size": 4.4}}}, {"quantity": "the barrier to uniform reversal by the layered hexagonal structure, in meV per formula unit", "methods_and_checks": ["DFT, from structures that the learned potential PET-MAD proposed. Each semilocal functional has its own relaxations, and any other method is a single point on those of r²SCAN+rVV10. A barrier is its top over the starting state, so it leaves out the larger climb from any lower structure on the way. Barriers have no measured values. The nearest checks against measurements follow, for r²SCAN+rVV10. The steepest slope of a uniform reversal's energy against its polarisation, in stress-free cells, against alloy films' coercive fields: 4.0 times as large on 9 values (mark 50%). This missed our marks. In clamped AlScN it's 6 times. Films switch by nuclei and moving walls. That slope's relative changes, against those of coercive fields: the changes are 39% off; 12 of 14 go the right way. This met our marks."], "members": [{"member": "n = 0 (Ga48N48)", "r²SCAN+rVV10": 490.2, "r²SCAN": 495.4, "PBEsol": 468.1, "LDA": 487.0, "HSE06": 489.7, "RPA@r²SCAN": 488.3}, {"member": "n = 1 (Ga44Ge3N48)", "r²SCAN+rVV10": 451.7, "r²SCAN": 457.2, "PBEsol": 430.0, "LDA": 446.0, "HSE06": 452.3}, {"member": "n = 2 (Ga40Ge6N48)", "r²SCAN+rVV10": 424.0, "r²SCAN": 429.8, "PBEsol": 401.4, "LDA": 415.3, "HSE06": 425.5}, {"member": "n = 3 (Ga36Ge9N48)", "r²SCAN+rVV10": 397.2, "r²SCAN": 403.5, "PBEsol": 376.1, "LDA": 386.9, "HSE06": 399.9}], "agreement": {"margin": 2.0, "all methods": {"on_each_member's_sign": {"agree": 4, "disagree": 0}, "on_each_pair's_order": {"agree": 6, "disagree": 0}}, "r²SCAN against r²SCAN+rVV10": {"on_each_member's_sign": {"agree": 4, "disagree": 0}, "on_each_pair's_order": {"agree": 6, "disagree": 0}, "mean_difference": 5.7, "mean_absolute_difference_as_percent_of_the_mean_size": 1.3, "mean_absolute_difference_in_changes_between_members_as_percent_of_their_mean_size": 1.2}, "PBEsol against r²SCAN+rVV10": {"on_each_member's_sign": {"agree": 4, "disagree": 0}, "on_each_pair's_order": {"agree": 6, "disagree": 0}, "mean_difference": -21.9, "mean_absolute_difference_as_percent_of_the_mean_size": 5.0, "mean_absolute_difference_in_changes_between_members_as_percent_of_their_mean_size": 1.6}, "LDA against r²SCAN+rVV10": {"on_each_member's_sign": {"agree": 4, "disagree": 0}, "on_each_pair's_order": {"agree": 6, "disagree": 0}, "mean_difference": -6.97, "mean_absolute_difference_as_percent_of_the_mean_size": 1.6, "mean_absolute_difference_in_changes_between_members_as_percent_of_their_mean_size": 7.9}, "HSE06 against r²SCAN+rVV10": {"on_each_member's_sign": {"agree": 4, "disagree": 0}, "on_each_pair's_order": {"agree": 6, "disagree": 0}, "mean_difference": 1.08, "mean_absolute_difference_as_percent_of_the_mean_size": 0.3, "mean_absolute_difference_in_changes_between_members_as_percent_of_their_mean_size": 3.4}}}, {"quantity": "the barrier on the lowest free path found, in meV per formula unit", "methods_and_checks": ["DFT, from structures that the learned potential PET-MAD proposed. Each semilocal functional has its own relaxations, and any other method is a single point on those of r²SCAN+rVV10. A barrier is its top over the starting state, so it leaves out the larger climb from any lower structure on the way. On a free path the rows of atoms needn't reverse in step, so its barrier depends on the cell's size. The main method is r²SCAN+rVV10. The other methods have only the saddle that is highest in the main one. Barriers have no measured values. The nearest checks against measurements follow, for r²SCAN+rVV10. The steepest slope of a uniform reversal's energy against its polarisation, in stress-free cells, against alloy films' coercive fields: 4.0 times as large on 9 values (mark 50%). This missed our marks. In clamped AlScN it's 6 times. Films switch by nuclei and moving walls. That slope's relative changes, against those of coercive fields: the changes are 39% off; 12 of 14 go the right way. This met our marks."], "members": [{"member": "n = 0 (Ga48N48)", "r²SCAN+rVV10": 126.2, "r²SCAN": 120.0, "PBEsol": 118.5, "LDA": 126.6, "HSE06": 116.4}, {"member": "n = 1 (Ga44Ge3N48)", "r²SCAN+rVV10": 101.7, "r²SCAN": 95.8, "PBEsol": 95.2, "LDA": 102.2, "HSE06": 91.8}, {"member": "n = 2 (Ga40Ge6N48)", "r²SCAN+rVV10": 107.9, "r²SCAN": 102.6, "PBEsol": 100.3, "LDA": 107.2, "HSE06": 99.4}, {"member": "n = 3 (Ga36Ge9N48)", "r²SCAN+rVV10": 94.5, "r²SCAN": 89.4, "PBEsol": 88.4, "LDA": 94.6, "HSE06": 85.9}], "agreement": {"margin": 2.0, "all methods": {"on_each_member's_sign": {"agree": 4, "disagree": 0}, "on_each_pair's_order": {"agree": 6, "disagree": 0}}, "r²SCAN against r²SCAN+rVV10": {"on_each_member's_sign": {"agree": 4, "disagree": 0}, "on_each_pair's_order": {"agree": 6, "disagree": 0}, "mean_difference": -5.63, "mean_absolute_difference_as_percent_of_the_mean_size": 5.2, "mean_absolute_difference_in_changes_between_members_as_percent_of_their_mean_size": 3.8}, "PBEsol against r²SCAN+rVV10": {"on_each_member's_sign": {"agree": 4, "disagree": 0}, "on_each_pair's_order": {"agree": 6, "disagree": 0}, "mean_difference": -6.98, "mean_absolute_difference_as_percent_of_the_mean_size": 6.5, "mean_absolute_difference_in_changes_between_members_as_percent_of_their_mean_size": 5.8}, "LDA against r²SCAN+rVV10": {"on_each_member's_sign": {"agree": 4, "disagree": 0}, "on_each_pair's_order": {"agree": 6, "disagree": 0}, "mean_difference": 0.075, "mean_absolute_difference_as_percent_of_the_mean_size": 0.4, "mean_absolute_difference_in_changes_between_members_as_percent_of_their_mean_size": 3.8}, "HSE06 against r²SCAN+rVV10": {"on_each_member's_sign": {"agree": 4, "disagree": 0}, "on_each_pair's_order": {"agree": 6, "disagree": 0}, "mean_difference": -9.2, "mean_absolute_difference_as_percent_of_the_mean_size": 8.6, "mean_absolute_difference_in_changes_between_members_as_percent_of_their_mean_size": 5.3}}}, {"quantity": "the polarisation that reverses by the layered hexagonal structure, in μC/cm²", "methods_and_checks": ["DFT, from structures that the learned potential PET-MAD proposed. Each semilocal functional has its own relaxations, and any other method is a single point on those of r²SCAN+rVV10. The nearest checks against measurements follow, for r²SCAN+rVV10. The polarisation, against the remanent one of AlScN, AlBN, AlYN, AlGdN, GaScN and ZnMgO films: 7% off on 15 values (mark 10%); the changes are 37% off; 6 of 6 go the right way. This met our marks."], "members": [{"member": "n = 0 (Ga48N48)", "r²SCAN+rVV10": 134.2, "r²SCAN": 133.5, "PBEsol": 133.7, "LDA": 136.6}, {"member": "n = 1 (Ga44Ge3N48)", "r²SCAN+rVV10": 134.8, "r²SCAN": 134.1, "PBEsol": 134.3, "LDA": 137.1}, {"member": "n = 2 (Ga40Ge6N48)", "r²SCAN+rVV10": 134.8, "r²SCAN": 134.1, "PBEsol": 134.3, "LDA": 137.0}, {"member": "n = 3 (Ga36Ge9N48)", "r²SCAN+rVV10": 135.6, "r²SCAN": 134.9, "PBEsol": 135.0, "LDA": 137.7}], "agreement": {"margin": 0.3, "all methods": {"on_each_member's_sign": {"agree": 4, "disagree": 0}, "on_each_pair's_order": {"agree": 5, "disagree": 0, "too_close_to_tell": 1}}, "r²SCAN against r²SCAN+rVV10": {"on_each_member's_sign": {"agree": 4, "disagree": 0}, "on_each_pair's_order": {"agree": 5, "disagree": 0, "too_close_to_tell": 1}, "mean_difference": -0.7, "mean_absolute_difference_as_percent_of_the_mean_size": 0.5, "mean_absolute_difference_in_changes_between_members_as_percent_of_their_mean_size": 0.0}, "PBEsol against r²SCAN+rVV10": {"on_each_member's_sign": {"agree": 4, "disagree": 0}, "on_each_pair's_order": {"agree": 5, "disagree": 0, "too_close_to_tell": 1}, "mean_difference": -0.525, "mean_absolute_difference_as_percent_of_the_mean_size": 0.4, "mean_absolute_difference_in_changes_between_members_as_percent_of_their_mean_size": 7.1}, "LDA against r²SCAN+rVV10": {"on_each_member's_sign": {"agree": 4, "disagree": 0}, "on_each_pair's_order": {"agree": 5, "disagree": 0, "too_close_to_tell": 1}, "mean_difference": 2.25, "mean_absolute_difference_as_percent_of_the_mean_size": 1.7, "mean_absolute_difference_in_changes_between_members_as_percent_of_their_mean_size": 23.8}}}]}